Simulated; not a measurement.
{"material": "amorphous SiO₂/largely crystalline HfO₂ with an oxide layer of 75% Lu and 25% Ti", "family": "dipole layers between amorphous silica and largely crystalline hafnia", "design": {"dopant": "Lu", "codopant": "Ti", "share": 25}, "added_cations_1e14_per_cm2": {"Lu": 5.44, "Ti": 1.81}, "method": "Learned potentials made this structure. NEP89 quenched the two films, and PET-MAD relaxed them, and then, with every mass set to 25 u, melted the middle of the stack at 5000 K, held it at 3200 K for 4.5 ps, cooled it to 1400 K in 9 ps and then to 100 K, and relaxed it. r²SCAN at 500 eV (PAW, Γ point, dipole correction) then relaxed it for up to 12 steps, towards 0.12 eV/Å. Atoms tagged 0 stayed where the potentials put them, and those tagged 2 moved as one body. The undoped stacks' and crystalline oxides' values were calculated beforehand in the DFT code, with the same PAW files. A threshold shift is the vacuum step of a blank, which is the same stack with a layer of HfO₂, less this stack's.", "check_against_measurements": "This method missed its check: for six elements, differences between mean shifts were 0.32 V off, where 0.25 was allowed and predicting no change gives 0.44. That supports a large change's direction, and not its size. The other quantities are unchecked. No measured shift was compared for Lu. Measured with Ti alone, in other stacks: about +0.25 V for 1 nm of its oxide (Maeng et al., Applied Physics Letters 96, 082905, 2010).", "limits": "There is no silicon channel, gate metal or fixed charge, and the layer was put at the interface by hand. The potentials have no explicit long-range electrostatics. PET-MAD's energies favour large dipoles more than r²SCAN's do, so it probably exaggerates differences between layers. The slab's free faces can set its gap. The melt's height is fixed by an assumed volume for each oxide, which the added thickness mostly repeats.", "note": "This is one small glass. Its step scatters from glass to glass by 0.6 to 1.2 V, depending on the layer, so only the mean of many is a prediction. A state's shares are as the DFT code divides it among the atoms, and another division would give other shares.", "zero_of_the_shifts": "The blank only adds HfO₂ to HfO₂, which should shift nothing, yet its vacuum step lies 0.26 ± 0.05 V from that of the stack with no layer, for an unknown cause. So the zero of these shifts is unsure by about that much, and those from the blank were mostly more negative than the measured ones. This layer's mean shift is negative from the blank and positive from the stack with no layer, so the calculation doesn't show which way it moves a threshold.", "threshold_shift_of_all_cells_V": {"mean": -0.221, "standard_error": 0.071, "cells": 128, "mean_from_the_stack_with_no_layer": 0.044}, "r2SCAN": {"vacuum_step_hafnia_less_silica_eV": -1.646, "slab_gap_eV": 3.61, "highest_filled_state_shares": {"O": 0.87, "Si": 0.04, "Hf": 0.0, "Ti": 0.0, "Lu": 0.09}, "lowest_empty_state_shares": {"O": 0.22, "Si": 0.0, "Hf": 0.08, "Ti": 0.7, "Lu": 0.0}, "threshold_shift_V": 0.075, "largest_force_left_eV_per_angstrom": 0.104, "dopants": {"Lu": {"effective_coordination_number": 5.2, "oxygen_bond_angstrom": 2.197, "share_of_its_oxygens_on_Si": 0.44, "share_of_its_oxygens_on_Hf": 0.64}, "Ti": {"effective_coordination_number": 3.75, "oxygen_bond_angstrom": 1.841, "share_of_its_oxygens_on_Si": 0.12, "share_of_its_oxygens_on_Hf": 0.62}}, "Si_O_Si_bridges": 40, "oxygens_on_one_Si": 16, "O_O_bonds": 0}, "structure_from_the_learned_potentials": {"cell_angstrom": [10.5, 10.5, 29.0], "elements": "O Si Si O O Si Si O O Si O O O O O O Si Si O O O O O Si O O O O O Si O O Si Si Si O O O O O Si O Si O O Si O Si O O O O O O Si Si Si O Si O Si O O O O O Si Si Si O O O O O O O Hf O O Hf Hf O Hf O Hf O O Hf O O O Hf O O Hf O Hf O O Hf O O O O Hf O O O Hf Hf O O O Hf O Hf O Hf O O O Hf O Hf O Hf O O O Hf O O Hf O O Hf O Hf O O O Hf O O O Ti O Lu O Lu O O O Lu Ti Lu Lu O O Lu O O O O O", "tags": "011101101001001000001100111100000101100011010011010001100011010011011000122121121211212112122221111211222212211222212111211221121211122122112122111111111111111111111", "positions_angstrom": [[3.617, 1.126, 7.373], [1.385, 1.409, 10.79], [7.537, 0.712, 11.558], [7.907, 0.892, 10.01], [2.63, 7.328, 5.547], [7.411, 3.68, 11.192], [2.425, 9.092, 11.533], [6.095, 4.151, 5.784], [6.656, 4.493, 12.386], [1.507, 3.139, 6.169], [9.418, 0.23, 6.001], [2.255, 8.366, 10.065], [2.141, 4.634, 5.93], [0.182, 6.115, 5.992], [6.288, 3.103, 10.165], [10.441, 2.784, 5.837], [6.279, 2.517, 5.974], [1.749, 6.162, 6.323], [7.219, 9.412, 6.852], [8.988, 1.961, 7.923], [3.935, 9.576, 11.984], [9.552, 3.689, 14.127], [2.459, 2.173, 5.273], [8.832, 9.543, 6.953], [4.125, 6.411, 14.093], [6.999, 7.773, 12.979], [6.898, 6.408, 9.868], [5.447, 10.283, 14.243], [9.32, 8.074, 6.557], [2.61, 7.685, 8.642], [4.846, 8.746, 6.314], [6.202, 2.205, 7.573], [6.778, 5.261, 6.774], [8.444, 8.263, 12.408], [9.443, 6.507, 6.929], [0.043, 1.35, 9.89], [4.587, 7.496, 19.046], [1.699, 2.822, 7.764], [9.465, 6.393, 8.56], [7.808, 2.2, 5.522], [8.766, 9.505, 17.505], [4.956, 6.933, 11.298], [3.26, 8.761, 6.09], [8.932, 7.345, 11.104], [5.09, 1.649, 5.257], [9.194, 1.832, 6.299], [2.696, 1.743, 9.879], [4.72, 0.236, 12.838], [9.324, 9.931, 8.452], [8.573, 4.641, 10.534], [3.969, 6.852, 8.956], [2.619, 8.9, 7.568], [6.53, 4.688, 8.274], [8.338, 9.885, 12.065], [2.854, 6.287, 15.113], [3.077, 2.262, 8.4], [6.088, 8.315, 7.22], [6.265, 6.781, 6.729], [8.508, 6.226, 9.961], [1.558, 10.47, 11.445], [3.602, 1.123, 5.742], [1.753, 8.245, 12.673], [8.343, 5.433, 6.43], [1.749, 6.509, 7.93], [5.98, 0.626, 11.85], [9.117, 0.503, 18.106], [5.746, 3.326, 8.651], [9.234, 0.902, 9.105], [5.403, 7.119, 9.767], [5.972, 8.356, 8.852], [3.092, 10.142, 5.24], [4.138, 3.494, 8.501], [1.296, 1.14, 17.995], [0.277, 7.826, 21.737], [0.325, 9.577, 23.691], [6.525, 9.564, 20.019], [1.691, 9.576, 22.216], [3.49, 0.411, 18.914], [1.832, 8.131, 18.189], [6.94, 2.569, 22.235], [6.554, 7.657, 19.116], [5.529, 0.824, 21.747], [5.921, 0.209, 16.112], [9.537, 2.895, 16.735], [9.532, 4.32, 23.327], [4.311, 2.587, 19.831], [8.384, 9.573, 23.757], [2.886, 2.572, 18.395], [10.141, 0.655, 14.027], [8.051, 4.319, 21.948], [4.084, 4.659, 18.509], [6.94, 6.07, 22.235], [3.127, 9.574, 23.751], [8.386, 6.073, 23.757], [1.691, 2.575, 22.214], [9.817, 9.23, 16.319], [3.088, 6.478, 18.485], [1.84, 10.174, 15.909], [6.804, 6.92, 17.288], [6.943, 9.571, 22.23], [9.657, 6.027, 19.452], [1.32, 4.197, 17.86], [5.57, 2.569, 23.707], [5.524, 4.319, 21.748], [1.69, 6.076, 22.216], [2.806, 7.826, 21.933], [7.0, 5.689, 14.78], [8.055, 7.821, 21.943], [9.53, 7.822, 23.327], [0.251, 4.312, 15.906], [6.7, 5.935, 20.1], [5.526, 7.815, 21.748], [8.385, 2.569, 23.76], [9.532, 0.822, 23.326], [5.571, 6.068, 23.708], [0.127, 1.061, 19.622], [0.274, 4.324, 21.735], [0.233, 7.749, 19.55], [6.824, 2.462, 20.06], [3.813, 1.501, 13.206], [0.327, 2.575, 23.692], [5.698, 4.129, 19.647], [0.755, 9.668, 20.042], [4.273, 4.323, 23.329], [5.569, 9.572, 23.698], [0.156, 4.382, 19.568], [7.258, 1.814, 15.811], [2.808, 0.823, 21.931], [6.732, 4.022, 17.846], [4.273, 7.822, 23.329], [3.696, 2.139, 16.685], [1.662, 6.118, 20.01], [7.879, 2.39, 17.853], [2.804, 4.328, 21.933], [0.326, 6.073, 23.693], [5.327, 0.748, 19.678], [0.279, 0.829, 21.735], [4.274, 0.822, 23.327], [9.704, 5.888, 16.125], [1.453, 2.603, 20.106], [8.057, 0.822, 21.94], [5.748, 6.264, 12.997], [3.128, 2.574, 23.743], [3.128, 6.076, 23.748], [1.18, 2.474, 15.002], [0.09, 2.293, 13.509], [3.667, 6.304, 16.557], [5.598, 5.289, 16.45], [7.961, 2.312, 12.101], [7.308, 3.468, 14.335], [1.708, 7.343, 15.265], [7.341, 9.402, 16.714], [2.18, 4.789, 15.003], [0.087, 0.925, 16.187], [2.717, 9.835, 17.46], [3.401, 2.855, 14.736], [8.268, 7.228, 15.555], [1.079, 2.489, 11.965], [4.358, 9.598, 16.851], [0.761, 8.895, 14.342], [5.282, 3.785, 14.94], [9.416, 2.779, 19.377], [8.875, 8.436, 18.722], [6.263, 1.076, 17.976], [9.365, 8.045, 13.724]]}, "structure_after_r2SCAN": {"cell_angstrom": [10.5, 10.5, 29.0], "elements": "O Si Si O O Si Si O O Si O O O O O O Si Si O O O O O Si O O O O O Si O O Si Si Si O O O O O Si O Si O O Si O Si O O O O O O Si Si Si O Si O Si O O O O O Si Si Si O O O O O O O Hf O O Hf Hf O Hf O Hf O O Hf O O O Hf O O Hf O Hf O O Hf O O O O Hf O O O Hf Hf O O O Hf O Hf O Hf O O O Hf O Hf O Hf O O O Hf O O Hf O O Hf O Hf O O O Hf O O O Ti O Lu O Lu O O O Lu Ti Lu Lu O O Lu O O O O O", "tags": "011101101001001000001100111100000101100011010011010001100011010011011000122121121211212112122221111211222212211222212111211221121211122122112122111111111111111111111", "positions_angstrom": [[3.617, 1.126, 7.373], [1.402, 1.386, 10.776], [7.533, 0.7, 11.516], [7.917, 0.902, 9.983], [2.63, 7.328, 5.547], [7.421, 3.66, 11.154], [2.42, 9.078, 11.491], [6.095, 4.151, 5.784], [6.664, 4.477, 12.331], [1.507, 3.139, 6.169], [9.418, 0.23, 6.001], [2.208, 8.372, 10.034], [2.141, 4.634, 5.93], [0.182, 6.115, 5.992], [6.287, 3.08, 10.154], [10.441, 2.784, 5.837], [6.279, 2.517, 5.974], [1.749, 6.162, 6.323], [7.219, 9.412, 6.852], [8.988, 1.961, 7.923], [3.945, 9.562, 11.854], [9.558, 3.702, 14.044], [2.459, 2.173, 5.273], [8.832, 9.543, 6.953], [4.085, 6.383, 13.998], [6.956, 7.751, 12.924], [6.906, 6.405, 9.855], [5.396, 10.295, 14.117], [9.32, 8.074, 6.557], [2.61, 7.685, 8.642], [4.846, 8.746, 6.314], [6.202, 2.205, 7.573], [6.778, 5.261, 6.774], [8.402, 8.242, 12.369], [9.443, 6.507, 6.929], [0.062, 1.32, 9.876], [4.553, 7.449, 18.929], [1.699, 2.822, 7.764], [9.465, 6.393, 8.56], [7.808, 2.2, 5.522], [8.729, 9.447, 17.381], [4.945, 6.886, 11.27], [3.26, 8.761, 6.09], [8.928, 7.324, 11.09], [5.09, 1.649, 5.257], [9.194, 1.832, 6.299], [2.712, 1.702, 9.866], [4.697, 0.238, 12.702], [9.324, 9.931, 8.452], [8.582, 4.617, 10.499], [3.969, 6.852, 8.956], [2.619, 8.9, 7.568], [6.53, 4.688, 8.274], [8.301, 9.859, 12.025], [2.805, 6.235, 14.995], [3.077, 2.262, 8.4], [6.088, 8.315, 7.22], [6.265, 6.781, 6.729], [8.511, 6.209, 9.945], [1.543, 10.457, 11.473], [3.602, 1.123, 5.742], [1.8, 8.189, 12.626], [8.343, 5.433, 6.43], [1.749, 6.509, 7.93], [5.969, 0.632, 11.745], [9.071, 0.441, 17.991], [5.746, 3.326, 8.651], [9.247, 0.9, 9.094], [5.408, 7.108, 9.752], [5.972, 8.356, 8.852], [3.092, 10.142, 5.24], [4.138, 3.494, 8.501], [1.27, 1.085, 17.849], [0.255, 7.749, 21.579], [0.304, 9.5, 23.533], [6.51, 9.504, 19.872], [1.67, 9.499, 22.058], [3.459, 0.317, 18.769], [1.803, 8.049, 18.037], [6.918, 2.492, 22.077], [6.521, 7.591, 19.01], [5.507, 0.747, 21.588], [5.904, 0.169, 15.98], [9.507, 2.845, 16.619], [9.51, 4.243, 23.169], [4.292, 2.509, 19.65], [8.362, 9.496, 23.599], [2.856, 2.496, 18.232], [10.07, 0.654, 13.925], [8.03, 4.242, 21.79], [4.082, 4.614, 18.357], [6.918, 5.993, 22.077], [3.105, 9.497, 23.593], [8.364, 5.996, 23.599], [1.669, 2.498, 22.056], [9.816, 9.189, 16.225], [3.067, 6.425, 18.359], [1.817, 10.133, 15.762], [6.742, 6.864, 17.184], [6.922, 9.494, 22.072], [9.641, 5.946, 19.318], [1.319, 4.108, 17.722], [5.548, 2.492, 23.549], [5.503, 4.242, 21.59], [1.668, 5.999, 22.058], [2.784, 7.749, 21.774], [6.997, 5.642, 14.71], [8.033, 7.744, 21.785], [9.508, 7.745, 23.168], [0.233, 4.271, 15.798], [6.678, 5.855, 19.954], [5.504, 7.738, 21.59], [8.363, 2.492, 23.602], [9.511, 0.746, 23.168], [5.549, 5.991, 23.549], [0.113, 0.986, 19.473], [0.253, 4.248, 21.577], [0.209, 7.677, 19.381], [6.804, 2.396, 19.909], [3.767, 1.497, 13.021], [0.306, 2.498, 23.534], [5.675, 4.061, 19.491], [0.73, 9.586, 19.886], [4.252, 4.246, 23.171], [5.548, 9.495, 23.54], [0.136, 4.306, 19.425], [7.241, 1.759, 15.69], [2.787, 0.746, 21.772], [6.708, 3.956, 17.701], [4.252, 7.745, 23.171], [3.698, 2.046, 16.535], [1.64, 6.039, 19.865], [7.856, 2.33, 17.749], [2.783, 4.251, 21.775], [0.304, 5.996, 23.535], [5.289, 0.674, 19.527], [0.258, 0.752, 21.577], [4.253, 0.745, 23.169], [9.686, 5.831, 16.102], [1.442, 2.524, 19.957], [8.035, 0.745, 21.782], [5.736, 6.219, 12.955], [3.106, 2.498, 23.585], [3.106, 5.999, 23.59], [1.162, 2.415, 14.919], [0.079, 2.282, 13.423], [3.612, 6.258, 16.438], [5.544, 5.234, 16.348], [7.961, 2.297, 12.074], [7.323, 3.436, 14.263], [1.619, 7.247, 15.162], [7.322, 9.351, 16.558], [2.156, 4.727, 14.872], [0.034, 0.882, 16.065], [2.705, 9.761, 17.3], [3.378, 2.81, 14.586], [8.251, 7.166, 15.507], [1.092, 2.504, 11.911], [4.338, 9.518, 16.69], [0.746, 8.852, 14.253], [5.255, 3.751, 14.805], [9.401, 2.707, 19.249], [8.834, 8.358, 18.579], [6.238, 1.006, 17.844], [9.328, 8.013, 13.676]]}, "run_times": ["melt and quench of 2 cells with the learned potential PET-MAD, 64 runs (165 atoms): 2,186 to 5,502 s each on 4 vCPUs (AMD EPYC, Intel Xeon).", "r²SCAN relaxation, 128 runs (165 atoms): 105 to 862 s each on 16 vCPUs (AMD EPYC, Intel Xeon).", "HSE06 single point, 4 runs (165 atoms): 472 to 562 s each on 16 vCPUs (AMD EPYC)."]}